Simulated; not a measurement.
{"material": "amorphous Ho₀.₆Ge₀.₄O₁.₇ on 4H-SiC", "family": "amorphous insulators on GaN and silicon carbide", "design": {"channel": "4H-SiC", "host": "Ho", "guest": "Ge", "share": 0.4, "nitrogen": 0}, "what": "band alignment of amorphous Ho₀.₆Ge₀.₄O₁.₇ on 4H-SiC(0001)", "method": "The line-up is the mean of 10 stacks in r²SCAN, and the insulator's edges are the median of 6 vibrating cells in dielectric-dependent PBE0. All were quenched with the learned potential PET-MAD. The channel's edges are HSE06's, with spin–orbit coupling. The code is our DFT code, but for the channel's lattice and spin–orbit shift and the permittivity, which are VASP's. The interfaces are abrupt, with no interlayer. A stack has a gap if r²SCAN gives it over 0.3 eV at its one k-point. The others are averaged in, and the barriers are unsound if they are the majority. The optical permittivity is from r²SCAN in VASP.", "check_against_measurements": {"summary": "Barriers for holes were compared with 18 photoemission values from three groups, mostly of simple oxides on GaN. A change of insulator within one group's values was 0.63 eV off, against 1.03 eV for predicting no change, but among the metal oxides alone it was hardly better than predicting no change. Barriers for electrons failed the same check (1.6 eV off, no better than no change), and oxynitrides, the interface's own dipole and the other properties are unchecked.", "properties": {"barrier for holes": {"bar": "missed, with an error in a change of 0.63 eV, where 0.5 was allowed and predicting no change gives 1.03", "least_change_taken_as_resolved": "0.65 eV"}}, "failed": {"barrier for electrons": "an error in a change of 1.63 eV, against a bar of 0.50 and 1.60 for predicting no change"}}, "known_limit": "Against 12 measured cases on GaN and SiC, ten of this method's conduction edges were within about 0.8 eV, as often high as low. MgO's was about 3 eV too low, and that of an oxide of Al and Ti 1.5 eV too high. So a change in the barrier for electrons between insulators was no better than predicting none. Where our DFT code holds a lanthanide's 4f shell in the core, it uses pslibrary's PAW files with an added f projector. That projector was set by agreement with VASP, so a repeat in VASP isn't wholly independent.", "caveats": ["The learned potential treated Ho as Y. DFT has Ho with its 4f shell in the core, so the edges leave out any 4f levels.", "By our own rule, a cell is partly crystallised if its cations' strongest Bragg peak is over half a perfect crystal's. Glassy ones have 0.15 to 0.4 of it, and some lie between.", "The hybrid's gaps of these glasses can miss those of real films by about 2 eV either way. Silica's is 9.9 eV against a measured 8.9 (Afanas'ev and Stesmans, 2000), and MgO's barriers on GaN are 2.3 eV for holes and 0.1 for electrons, against a measured 1.2 and 2.8 (Supardan and colleagues, 2019)."], "percent_of_stacks_with_a_gap": 80.0, "channel_gap_ev": 3.137, "values": {"electron_barrier_ev": 0.098, "hole_barrier_ev": 2.419, "insulator_gap_ev": 5.654, "density_g_cm3": 6.813, "optical_permittivity": 3.388}, "standard_errors_of_sampling": {"electron_barrier_ev": 0.15, "hole_barrier_ev": 0.15, "insulator_gap_ev": 0.064, "density_g_cm3": 0.081, "optical_permittivity": 0.038}, "partly_crystallised_but_counted_with_the_rest": {"stacks": "0 of 10", "cells_of_the_glass": "0 of 6"}, "definitions": "The barrier for holes is the channel's valence edge less the insulator's, and that for electrons is the insulator's conduction edge less the channel's. By our own rule, the glass's valence edge passes over one filled level for every 20 anions, which in oxides usually puts it 0.2 to 0.7 eV under the highest, and with nitrogen can put it further. Its conduction edge passes over up to as many empty levels that are spread over fewer than ten atoms.", "run_times": ["r²SCAN and HSE06 on the channel's crystal in our DFT code (8 atoms): 8 s on 16 vCPUs (Intel Xeon).", "melt, quench and vibrations of the glass with PET-MAD, 6 runs (108 atoms): 1,065 to 2,475 s each on 4 vCPUs (AMD EPYC, Intel Xeon).", "r²SCAN relaxation of the glass in our DFT code, 6 runs (108 atoms): 215 to 814 s each on 16 vCPUs (Intel Xeon).", "levels of the glass in our DFT code, once with HSE06 and twice with dielectric-dependent PBE0, 6 runs (108 atoms): 336 to 1,143 s each on 16 vCPUs (AMD EPYC, Intel Xeon).", "melt and quench of the insulator on the channel with PET-MAD, 10 runs (280 atoms): 883 to 1,682 s each on 16 vCPUs (AMD EPYC, Intel Xeon).", "r²SCAN relaxation of the stack in our DFT code, 10 runs (376 atoms): 383 to 910 s each on 16 vCPUs (Intel Xeon)."]}